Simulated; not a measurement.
{"formula": "C2HN3PbS", "space_group": "Pbca", "property": "refractive index and optical absorption", "method": {"name": "r²SCAN+rVV10 by independent particles, moved to HSE06's gap, without excitons, local fields, phonons or spin–orbit coupling", "program": "dft", "known_error": "In our tests on 54 crystals with direct gaps over 1.2 eV, it missed the refractive index measured below the gap by 3% on average, while Abbe numbers were about a quarter too high, and absorption near the edge was often only half the measured."}, "notes": ["Local fields, which are strong in a molecule or a molecular ion, would lower the index most along its bonds, and can halve the birefringence. If p, d or f levels of Pb form a band edge, spin–orbit coupling mixes them, which can brighten a weak or forbidden transition, though not one that parity forbids, and can shrink the spread between polarisations.", "The onsets share the error of HSE06's gap. In our tests on 56 compounds of Tl, Pb or Bi, HSE06 without spin–orbit coupling missed the measured gap by 0.5 eV on average, and was usually too wide.", "The remaining notes are on the crystal's structure and ground state.", "The gap in r²SCAN+rVV10 is typically 20 to 30% too narrow, by our tests.", "With spin–orbit coupling a gap in r²SCAN+rVV10 is usually too narrow, so it needn't be nearer the real one than the gap without."], "caution": "Some of these results are doubtful; see the notes after them.", "structure": {"cell": {"a": 8.385, "b": 12.988, "c": 8.881}, "sites": [["Pb", "8c", 0.117, 0.1799, 0.0228], ["C", "8c", 0.134, 0.6359, 0.7412], ["C", "8c", 0.1768, 0.0166, 0.3136], ["N", "8c", 0.0885, 0.5749, 0.6278], ["N", "8c", 0.1162, 0.0239, 0.176], ["N", "8c", 0.1903, 0.5812, 0.86], ["H", "8c", 0.2129, 0.0823, 0.3798], ["S", "8c", 0.1205, 0.7307, 0.2361]], "relaxed_in": "r²SCAN+rVV10", "starting_structure": "a measured one from the Crystallography Open Database"}, "values": {"refractive_index_at_long_wavelengths": 2.15, "electronic_permittivity": 4.64, "refractive_index_at_589_nm": 2.26, "refractive_index_at_589_nm_by_polarisation": {"along a": 2.18, "along b": 2.25, "along c": 2.35}, "birefringence_at_long_wavelengths": 0.15, "birefringence_at_589_nm": 0.173, "abbe_number": 14, "onset_of_direct_absorption_at_1_per_μm_eV": 3.16, "onset_above_band_gap_eV": 0.07, "onset_of_direct_absorption_at_10_per_μm_eV": 3.95, "direct_absorption_at_589_nm_per_μm": 0, "efficiency_of_an_ideal_solar_cell_0.5_μm_thick_by_direct_absorption_percent": 3.1}, "ground_state": {"method": "r²SCAN+rVV10", "program": "dft", "energy_above_hull_meV_per_atom": 239, "magnetic_order": "none"}, "notes_on_the_results": {"notes": ["Every transition is moved up by 0.56 eV, which makes the least direct gap 3.09 eV, as in HSE06. That is also its band gap.", "The transition across r²SCAN+rVV10's least direct gap, at Γ, is forbidden or nearly so: its Kane energy 2|p|²/m is under 0.01 eV. The first transition at that point whose mean Kane energy is 1 eV or more lies 0.08 eV higher.", "Some polarisation reaches 1 per μm at 3.13 eV, and at 3.90 eV all of them do, a spread of 0.78 eV. By axis, it is first reached at 3.51 eV along a, 3.90 eV along b and 3.13 eV along c.", "Up to 10 eV, the mean ε₂, smoothed by 0.1 eV, has peaks of 5.5 at 4.5 eV and 5.7 at 5.2 eV.", "Sunlight (AM1.5G) offers 1.4 mA/cm² above the band gap of 3.09 eV, of which a film 500 nm thick on a mirror, with no reflection at its front, absorbs 1.2. With only the radiative loss of a perfect absorber with that gap, a film's efficiency would be 3.1%.", "Spin–orbit coupling, which is left out, narrows the least direct gap by 0.34 eV, and may move the onsets by as much. A solar cell's efficiency could be far from this one.", "The remaining notes are on the crystal's structure and ground state.", "The ground state's band edges weren't searched for again with spin–orbit coupling, so its gap with that may be too wide."]}, "run_times": {"this_property": ["HSE06 single point with band energies (64 atoms, 8 k-points, bands at 2 k-points): 74 s on 32 vCPUs (Intel Xeon).", "r²SCAN+rVV10 single point with independent-particle optics (64 atoms, 24 k-points, 12-point k-mesh for the optics, 377 bands, k·p interpolation between the k-points): 68 s on 16 vCPUs (AMD EPYC).", "r²SCAN+rVV10 single point with independent-particle optics (64 atoms, 24 k-points, 1 k-point for the optics, 102 empty bands): 50 s on 16 vCPUs (Intel Xeon).", "Together these used 71 vCPU-minutes."]}}